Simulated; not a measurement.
{"material": "Si₀.₁₂₅Ge₀.₈₇₅/In₀.₁₂₅Ga₀.₈₇₅As₀.₈₇₅P₀.₁₂₅ on GaAs(110)", "family": "junctions between semiconductors of different families", "design": {"substrate": "GaAs", "face": "110", "first": "Si0.125Ge0.875", "second": "In0.125Ga0.875As0.875P0.125"}, "junction": "Si₀.₁₂₅Ge₀.₈₇₅/In₀.₁₂₅Ga₀.₈₇₅As₀.₈₇₅P₀.₁₂₅ on GaAs(110)", "substrate": "GaAs", "face": "110", "method": "VASP. Each layer is strained to the substrate's lattice and relaxed in r²SCAN+rVV10. Its band edges are HSE06's, plus the shift that spin–orbit coupling gives the valence edge in r²SCAN. A superlattice of the two, relaxed in r²SCAN, lines them up. An alloy's conduction edge is the centre of its lowest unfolded valley. Its valence edge comes from the centre of its cell's three top levels, split again by the standard three-band formula, with its parents' calculated splitting under this strain and the cell's own strength of spin–orbit coupling.", "check_against_measurements": {"summary": "Against 14 measured junctions between families, the barrier for holes missed by 0.38 eV on average and by up to 0.75. Ten have germanium or its tin alloy as one side, six of them from one laboratory, and all ten steps came out too large in size. Only two join a III–V to a II–VI, and both came out about 0.2 eV too small. The other two, with silicon and copper chloride, came out 0.6 eV too small, and silicon-rich layers were left out of these rules after that was seen. Ten were measured on (001), where the offset depends on the interface's make-up, and all were calculated on (110). Barriers for electrons missed by 0.34 on average, their changes were no better than predicting none, and the gaps weren't scored.", "properties": {"barrier for holes": {"bar": "missed, with values 0.38 eV off on average against a bar of 0.34, though its error in a change is 0.17 where predicting no change has 0.49", "least_change_taken_as_resolved": "0.65 eV"}}, "failed": {"barrier for electrons": "an error in a change of 0.34 eV, against a bar of 0.17 and 0.33 for predicting no change"}}, "limits": "The atoms are at rest and the interfaces abrupt. Each layer is taken as coherent and uniform, whether or not it could be grown so. This method's gaps are mostly too small, by up to about 0.3 eV in cubic III–V compounds, 0.5 in cubic II–VI ones and 0.9 in ZnO, so it can close a narrow gap that is really open. Real interfaces between families mix and dope each other, which is left out. Against the centre of the top levels in cells of 256 atoms, in r²SCAN without spin–orbit coupling, an alloy's valence edge was mostly within 0.04 eV, but up to 0.12 too low in alloys of very unlike anions, whose highest, partly localised level lay up to 0.18 above it. The small cell also mixes the valleys, so the conduction edge can lie 0.3 eV above the cell's lowest level, and is then uncertain by about 0.1.", "definition": "A barrier is the step in energy that a carrier meets in passing from the first layer into the second, as the mean of the superlattice's two interfaces. For electrons it is the second layer's conduction edge less the first's, and for holes the first layer's valence edge less the second's.", "barriers_eV": {"HSE06": {"electrons": -0.025, "holes": 0.519}, "HSE06 with spin–orbit coupling": {"electrons": -0.025, "holes": 0.492}}, "alignment_as_calculated": "of type II, with electrons in the second layer and holes in the first, whose edges lie 0.74 eV apart, though its smaller barrier is near enough to zero for the method's error to change the type", "first_layer": {"material": "Si0.125Ge0.875", "cell": "one special quasirandom structure of 32 atoms", "unstrained_a_by_Vegards_law_A": 5.623, "mean_strain_in_plane_percent": 0.5, "strain_along_growth_axis_percent": -0.26, "mean_tensile_stress_in_plane_GPa": 1.0, "mean_bond_lengths_A": {"Ge–Ge": 2.451, "Si–Ge": 2.413, "Si–Si": 2.372}, "band_gap_eV": {"HSE06": 0.834, "HSE06 with spin–orbit coupling": 0.764}, "HSE06_valleys_above_conduction_edge_eV": {"L": [0.02, 0.0, 0.09, 0.09], "Δ": [0.17, 0.16, 0.19], "X": [0.32, 0.29, 0.28], "Γ": [0.3]}, "splitting_of_top_two_valence_bands_from_its_parents_under_this_strain_eV": 0.042, "small_cells_own_highest_level_above_the_valence_edge_eV": 0.005, "structure_before_relaxing": {"cell_A": [[7.992, 0.0, 0.0], [0.0, 11.302, 0.0], [0.0, 0.0, 7.928]], "symbols": ["Si", "Si", "Ge", "Ge", "Ge", "Ge", "Ge", "Si", "Ge", "Ge", "Ge", "Ge", "Ge", "Ge", "Ge", "Si", "Ge", "Ge", "Ge", "Ge", "Ge", "Ge", "Ge", "Ge", "Ge", "Ge", "Ge", "Ge", "Ge", "Ge", "Ge", "Ge"], "positions_A": [[0.0, 0.0, 0.991], [0.0, 1.413, 2.973], [1.998, 2.826, 2.973], [1.998, 4.238, 0.991], [0.0, 0.0, 4.955], [0.0, 1.413, 6.937], [1.998, 2.826, 6.937], [1.998, 4.238, 4.955], [0.0, 5.651, 0.991], [0.0, 7.064, 2.973], [1.998, 8.476, 2.973], [1.998, 9.889, 0.991], [0.0, 5.651, 4.955], [0.0, 7.064, 6.937], [1.998, 8.476, 6.937], [1.998, 9.889, 4.955], [3.996, 0.0, 0.991], [3.996, 1.413, 2.973], [5.994, 2.826, 2.973], [5.994, 4.238, 0.991], [3.996, 0.0, 4.955], [3.996, 1.413, 6.937], [5.994, 2.826, 6.937], [5.994, 4.238, 4.955], [3.996, 5.651, 0.991], [3.996, 7.064, 2.973], [5.994, 8.476, 2.973], [5.994, 9.889, 0.991], [3.996, 5.651, 4.955], [3.996, 7.064, 6.937], [5.994, 8.476, 6.937], [5.994, 9.889, 4.955]]}, "structure_after_relaxing": {"cell_A": [[7.992, 0.0, 0.0], [0.0, 11.302, 0.0], [0.0, 0.0, 7.932]], "symbols": ["Si", "Si", "Ge", "Ge", "Ge", "Ge", "Ge", "Si", "Ge", "Ge", "Ge", "Ge", "Ge", "Ge", "Ge", "Si", "Ge", "Ge", "Ge", "Ge", "Ge", "Ge", "Ge", "Ge", "Ge", "Ge", "Ge", "Ge", "Ge", "Ge", "Ge", "Ge"], "positions_A": [[0.005, 0.027, 1.018], [0.009, 1.393, 2.957], [1.965, 2.816, 2.997], [1.994, 4.235, 0.996], [0.028, -0.003, 4.93], [0.009, 1.392, 6.958], [1.992, 2.84, 6.916], [1.99, 4.227, 4.952], [0.005, 5.655, 0.992], [0.009, 7.067, 2.983], [1.994, 8.504, 2.998], [1.966, 9.922, 0.996], [0.029, 5.625, 4.957], [0.01, 7.067, 6.932], [1.99, 8.51, 6.918], [1.993, 9.898, 4.954], [3.991, 0.004, 0.992], [3.987, 1.416, 2.982], [6.025, 2.786, 2.975], [5.998, 4.234, 0.996], [3.968, -0.025, 4.957], [3.986, 1.416, 6.932], [5.999, 2.809, 6.939], [6.003, 4.227, 4.953], [3.991, 5.649, 0.995], [3.987, 7.072, 2.979], [5.998, 8.474, 2.975], [6.025, 9.921, 0.996], [3.968, 5.619, 4.953], [3.987, 7.073, 6.936], [6.003, 8.48, 6.941], [5.998, 9.898, 4.954]]}}, "second_layer": {"material": "In0.125Ga0.875As0.875P0.125", "cell": "one special quasirandom structure of 32 atoms", "unstrained_a_by_Vegards_law_A": 5.679, "mean_strain_in_plane_percent": -0.49, "strain_along_growth_axis_percent": 0.3, "mean_tensile_stress_in_plane_GPa": -0.8, "mean_bond_lengths_A": {"Ga–As": 2.446, "Ga–P": 2.383, "In–As": 2.576, "In–P": 2.522}, "band_gap_eV": {"HSE06": 1.328, "HSE06 with spin–orbit coupling": 1.231}, "HSE06_valleys_above_conduction_edge_eV": {"Γ": [0.0], "L": [0.45, 0.45, 0.38, 0.36], "Δ": [0.68, 0.68, 0.6], "X": [0.7, 0.69, 0.62]}, "splitting_of_top_two_valence_bands_from_its_parents_under_this_strain_eV": 0.037, "small_cells_own_highest_level_above_the_valence_edge_eV": 0.007, "structure_before_relaxing": {"cell_A": [[7.992, 0.0, 0.0], [0.0, 11.302, 0.0], [0.0, 0.0, 8.055]], "symbols": ["In", "As", "Ga", "As", "Ga", "As", "Ga", "As", "Ga", "As", "In", "As", "Ga", "As", "Ga", "P", "Ga", "As", "Ga", "As", "Ga", "As", "Ga", "As", "Ga", "As", "Ga", "As", "Ga", "P", "Ga", "As"], "positions_A": [[0.0, 0.0, 1.007], [0.0, 1.413, 3.021], [1.998, 2.826, 3.021], [1.998, 4.238, 1.007], [0.0, 0.0, 5.034], [0.0, 1.413, 7.048], [1.998, 2.826, 7.048], [1.998, 4.238, 5.034], [0.0, 5.651, 1.007], [0.0, 7.064, 3.021], [1.998, 8.476, 3.021], [1.998, 9.889, 1.007], [0.0, 5.651, 5.034], [0.0, 7.064, 7.048], [1.998, 8.476, 7.048], [1.998, 9.889, 5.034], [3.996, 0.0, 1.007], [3.996, 1.413, 3.021], [5.994, 2.826, 3.021], [5.994, 4.238, 1.007], [3.996, 0.0, 5.034], [3.996, 1.413, 7.048], [5.994, 2.826, 7.048], [5.994, 4.238, 5.034], [3.996, 5.651, 1.007], [3.996, 7.064, 3.021], [5.994, 8.476, 3.021], [5.994, 9.889, 1.007], [3.996, 5.651, 5.034], [3.996, 7.064, 7.048], [5.994, 8.476, 7.048], [5.994, 9.889, 5.034]]}, "structure_after_relaxing": {"cell_A": [[7.992, 0.0, 0.0], [0.0, 11.302, 0.0], [0.0, 0.0, 8.056]], "symbols": ["In", "As", "Ga", "As", "Ga", "As", "Ga", "As", "Ga", "As", "In", "As", "Ga", "As", "Ga", "P", "Ga", "As", "Ga", "As", "Ga", "As", "Ga", "As", "Ga", "As", "Ga", "As", "Ga", "P", "Ga", "As"], "positions_A": [[-0.022, 0.018, 0.993], [0.007, 1.48, 3.127], [2.024, 2.86, 3.038], [2.007, 4.246, 0.999], [0.028, -0.016, 5.067], [-0.002, 1.505, 6.955], [2.018, 2.855, 7.033], [2.02, 4.271, 5.042], [-0.007, 5.639, 0.985], [-0.079, 6.988, 3.025], [2.011, 8.501, 3.082], [2.094, 9.87, 0.902], [-0.014, 5.633, 5.052], [0.009, 7.073, 7.038], [2.057, 8.461, 6.985], [2.005, 9.96, 5.14], [4.013, 0.02, 0.99], [3.99, 1.395, 3.029], [5.969, 2.85, 3.046], [5.985, 4.225, 0.987], [3.97, -0.011, 5.056], [4.007, 1.423, 7.043], [5.98, 2.846, 7.027], [5.971, 4.251, 5.055], [4.001, 5.675, 0.937], [4.071, 6.963, 3.031], [5.974, 8.446, 3.041], [5.896, 9.786, 1.002], [4.008, 5.673, 5.091], [3.987, 7.052, 7.021], [5.935, 8.416, 7.029], [5.988, 9.874, 5.043]]}}, "superlattice_before_relaxing": {"cell_A": [[7.992, 0.0, 0.0], [0.0, 11.302, 0.0], [0.0, 0.0, 31.975]], "symbols": ["Si", "Si", "Ge", "Ge", "Ge", "Ge", "Ge", "Si", "Ge", "Ge", "Ge", "Ge", "Ge", "Ge", "Ge", "Si", "Ge", "Ge", "Ge", "Ge", "Ge", "Ge", "Ge", "Ge", "Ge", "Ge", "Ge", "Ge", "Ge", "Ge", "Ge", "Ge", "Si", "Si", "Ge", "Ge", "Ge", "Ge", "Ge", "Si", "Ge", "Ge", "Ge", "Ge", "Ge", "Ge", "Ge", "Si", "Ge", "Ge", "Ge", "Ge", "Ge", "Ge", "Ge", "Ge", "Ge", "Ge", "Ge", "Ge", "Ge", "Ge", "Ge", "Ge", "In", "As", "Ga", "As", "Ga", "As", "Ga", "As", "Ga", "As", "In", "As", "Ga", "As", "Ga", "P", "Ga", "As", "Ga", "As", "Ga", "As", "Ga", "As", "Ga", "As", "Ga", "As", "Ga", "P", "Ga", "As", "In", "As", "Ga", "As", "Ga", "As", "Ga", "As", "Ga", "As", "In", "As", "Ga", "As", "Ga", "P", "Ga", "As", "Ga", "As", "Ga", "As", "Ga", "As", "Ga", "As", "Ga", "As", "Ga", "P", "Ga", "As"], "positions_A": [[0.005, 0.027, 1.018], [0.009, 1.393, 2.957], [1.965, 2.816, 2.997], [1.994, 4.235, 0.996], [0.028, 11.299, 4.93], [0.009, 1.392, 6.958], [1.992, 2.84, 6.916], [1.99, 4.227, 4.952], [0.005, 5.655, 0.992], [0.009, 7.067, 2.983], [1.994, 8.504, 2.998], [1.966, 9.922, 0.996], [0.029, 5.625, 4.957], [0.01, 7.067, 6.932], [1.99, 8.51, 6.918], [1.993, 9.898, 4.954], [3.991, 0.004, 0.992], [3.987, 1.416, 2.982], [6.025, 2.786, 2.975], [5.998, 4.234, 0.996], [3.968, 11.277, 4.957], [3.986, 1.416, 6.932], [5.999, 2.809, 6.939], [6.003, 4.227, 4.953], [3.991, 5.649, 0.995], [3.987, 7.072, 2.979], [5.998, 8.474, 2.975], [6.025, 9.921, 0.996], [3.968, 5.619, 4.953], [3.987, 7.073, 6.936], [6.003, 8.48, 6.941], [5.998, 9.898, 4.954], [0.005, 0.027, 8.949], [0.009, 1.393, 10.888], [1.965, 2.816, 10.928], [1.994, 4.235, 8.927], [0.028, 11.299, 12.861], [0.009, 1.392, 14.89], [1.992, 2.84, 14.848], [1.99, 4.227, 12.883], [0.005, 5.655, 8.923], [0.009, 7.067, 10.915], [1.994, 8.504, 10.929], [1.966, 9.922, 8.928], [0.029, 5.625, 12.889], [0.01, 7.067, 14.863], [1.99, 8.51, 14.85], [1.993, 9.898, 12.885], [3.991, 0.004, 8.924], [3.987, 1.416, 10.914], [6.025, 2.786, 10.906], [5.998, 4.234, 8.927], [3.968, 11.277, 12.888], [3.986, 1.416, 14.864], [5.999, 2.809, 14.871], [6.003, 4.227, 12.884], [3.991, 5.649, 8.927], [3.987, 7.072, 10.91], [5.998, 8.474, 10.907], [6.025, 9.921, 8.928], [3.968, 5.619, 12.884], [3.987, 7.073, 14.867], [6.003, 8.48, 14.872], [5.998, 9.898, 12.886], [7.97, 0.018, 16.856], [0.007, 1.48, 18.99], [2.024, 2.86, 18.901], [2.007, 4.246, 16.862], [0.028, 11.286, 20.93], [7.99, 1.505, 22.818], [2.018, 2.855, 22.896], [2.02, 4.271, 20.905], [7.985, 5.639, 16.848], [7.912, 6.988, 18.888], [2.011, 8.501, 18.945], [2.094, 9.87, 16.766], [7.978, 5.633, 20.916], [0.009, 7.073, 22.902], [2.057, 8.461, 22.848], [2.005, 9.96, 21.003], [4.013, 0.02, 16.854], [3.99, 1.395, 18.893], [5.969, 2.85, 18.909], [5.985, 4.225, 16.85], [3.97, 11.291, 20.919], [4.007, 1.423, 22.906], [5.98, 2.846, 22.89], [5.971, 4.251, 20.918], [4.001, 5.675, 16.8], [4.071, 6.963, 18.894], [5.974, 8.446, 18.905], [5.896, 9.786, 16.865], [4.008, 5.673, 20.954], [3.987, 7.052, 22.884], [5.935, 8.416, 22.892], [5.988, 9.874, 20.907], [7.97, 0.018, 24.912], [0.007, 1.48, 27.046], [2.024, 2.86, 26.957], [2.007, 4.246, 24.918], [0.028, 11.286, 28.986], [7.99, 1.505, 30.874], [2.018, 2.855, 30.952], [2.02, 4.271, 28.961], [7.985, 5.639, 24.904], [7.912, 6.988, 26.944], [2.011, 8.501, 27.001], [2.094, 9.87, 24.821], [7.978, 5.633, 28.971], [0.009, 7.073, 30.957], [2.057, 8.461, 30.904], [2.005, 9.96, 29.059], [4.013, 0.02, 24.909], [3.99, 1.395, 26.948], [5.969, 2.85, 26.965], [5.985, 4.225, 24.906], [3.97, 11.291, 28.975], [4.007, 1.423, 30.962], [5.98, 2.846, 30.946], [5.971, 4.251, 28.974], [4.001, 5.675, 24.856], [4.071, 6.963, 26.95], [5.974, 8.446, 26.96], [5.896, 9.786, 24.921], [4.008, 5.673, 29.01], [3.987, 7.052, 30.94], [5.935, 8.416, 30.948], [5.988, 9.874, 28.962]]}, "superlattice_after_relaxing": {"cell_A": [[7.992, 0.0, 0.0], [0.0, 11.302, 0.0], [0.0, 0.0, 31.975]], "symbols": ["Si", "Si", "Ge", "Ge", "Ge", "Ge", "Ge", "Si", "Ge", "Ge", "Ge", "Ge", "Ge", "Ge", "Ge", "Si", "Ge", "Ge", "Ge", "Ge", "Ge", "Ge", "Ge", "Ge", "Ge", "Ge", "Ge", "Ge", "Ge", "Ge", "Ge", "Ge", "Si", "Si", "Ge", "Ge", "Ge", "Ge", "Ge", "Si", "Ge", "Ge", "Ge", "Ge", "Ge", "Ge", "Ge", "Si", "Ge", "Ge", "Ge", "Ge", "Ge", "Ge", "Ge", "Ge", "Ge", "Ge", "Ge", "Ge", "Ge", "Ge", "Ge", "Ge", "In", "As", "Ga", "As", "Ga", "As", "Ga", "As", "Ga", "As", "In", "As", "Ga", "As", "Ga", "P", "Ga", "As", "Ga", "As", "Ga", "As", "Ga", "As", "Ga", "As", "Ga", "As", "Ga", "P", "Ga", "As", "In", "As", "Ga", "As", "Ga", "As", "Ga", "As", "Ga", "As", "In", "As", "Ga", "As", "Ga", "P", "Ga", "As", "Ga", "As", "Ga", "As", "Ga", "As", "Ga", "As", "Ga", "As", "Ga", "P", "Ga", "As"], "positions_A": [[0.003, 0.045, 1.036], [0.007, 1.486, 2.922], [1.966, 2.915, 2.977], [1.999, 4.283, 0.941], [0.027, 11.391, 4.894], [0.009, 1.484, 6.917], [1.994, 2.927, 6.904], [1.989, 4.309, 4.938], [0.008, 5.697, 0.982], [0.01, 7.156, 2.952], [1.992, 8.593, 2.998], [1.962, 9.942, 0.968], [0.028, 5.705, 4.925], [0.01, 7.15, 6.903], [1.99, 8.596, 6.898], [1.991, 9.988, 4.942], [3.989, 0.021, 1.01], [3.987, 1.512, 2.948], [6.023, 2.888, 2.947], [5.99, 4.297, 0.938], [3.969, 11.364, 4.925], [3.988, 1.503, 6.905], [5.999, 2.898, 6.924], [6.003, 4.309, 4.935], [3.985, 5.727, 0.947], [3.983, 7.168, 2.934], [5.997, 8.56, 2.962], [6.025, 9.946, 0.95], [3.968, 5.696, 4.903], [3.987, 7.155, 6.89], [6.002, 8.564, 6.926], [6.0, 9.983, 4.94], [0.006, 0.114, 8.894], [0.01, 1.467, 10.827], [1.965, 2.891, 10.921], [1.996, 4.319, 8.919], [0.032, 11.386, 12.793], [0.007, 1.538, 14.749], [2.023, 2.907, 14.798], [2.001, 4.333, 12.86], [0.006, 5.741, 8.902], [0.012, 7.155, 10.895], [1.991, 8.598, 10.901], [1.965, 10.012, 8.901], [0.033, 5.723, 12.877], [0.012, 7.082, 14.911], [2.012, 8.496, 14.768], [1.996, 9.98, 12.864], [3.993, 0.09, 8.898], [3.99, 1.494, 10.895], [6.03, 2.865, 10.895], [5.998, 4.319, 8.915], [3.968, 11.362, 12.879], [4.0, 1.456, 14.885], [5.979, 2.882, 14.793], [5.994, 4.348, 12.849], [3.992, 5.738, 8.891], [3.987, 7.178, 10.865], [6.003, 8.567, 10.903], [6.028, 10.008, 8.915], [3.965, 5.717, 12.821], [3.986, 7.047, 14.871], [5.981, 8.463, 14.832], [6.0, 9.983, 12.899], [7.965, 0.026, 16.818], [0.01, 1.373, 19.032], [2.019, 2.753, 18.925], [1.997, 4.183, 16.907], [0.033, 11.189, 20.973], [7.99, 1.407, 22.866], [2.016, 2.766, 22.91], [2.019, 4.184, 20.92], [7.982, 5.606, 16.858], [7.91, 6.901, 18.928], [2.009, 8.413, 18.948], [2.086, 9.849, 16.789], [7.979, 5.548, 20.95], [0.009, 6.99, 22.928], [2.058, 8.375, 22.873], [2.008, 9.864, 21.019], [4.018, 0.006, 16.84], [3.989, 1.297, 18.932], [5.976, 2.739, 18.94], [5.997, 4.152, 16.896], [3.967, 11.201, 20.953], [4.005, 1.336, 22.932], [5.982, 2.755, 22.906], [5.972, 4.164, 20.936], [4.006, 5.603, 16.857], [4.071, 6.873, 18.952], [5.973, 8.355, 18.929], [5.906, 9.756, 16.913], [4.007, 5.587, 21.007], [3.987, 6.965, 22.931], [5.935, 8.331, 22.908], [5.986, 9.788, 20.926], [7.97, -0.064, 24.98], [0.008, 1.41, 27.119], [2.025, 2.787, 26.965], [2.003, 4.161, 24.926], [0.026, 11.193, 29.05], [7.989, 1.348, 31.024], [1.996, 2.794, 30.998], [2.011, 4.175, 28.978], [7.984, 5.555, 24.921], [7.91, 6.903, 26.958], [2.013, 8.409, 27.024], [2.093, 9.785, 24.848], [7.972, 5.538, 28.977], [0.004, 7.053, 30.913], [2.038, 8.478, 30.988], [2.007, 9.883, 29.07], [4.011, -0.066, 24.932], [3.988, 1.321, 26.959], [5.967, 2.772, 26.975], [5.987, 4.139, 24.918], [3.969, 11.208, 28.972], [3.997, 1.371, 30.942], [5.994, 2.787, 31.012], [5.975, 4.143, 28.997], [4.002, 5.584, 24.894], [4.072, 6.864, 26.992], [5.969, 8.355, 26.96], [5.895, 9.702, 24.932], [4.008, 5.585, 29.065], [3.988, 7.061, 30.951], [5.95, 8.444, 30.989], [5.984, 9.796, 28.94]]}, "run_times": ["r²SCAN+rVV10 relaxation of a strained layer in VASP, 2 runs (32 atoms): 1,243 to 2,662 s each on 16 vCPUs (AMD EPYC).", "r²SCAN and HSE06 levels of a strained layer in VASP, 2 runs (32 atoms): 1,801 to 2,656 s each on 16 vCPUs (AMD EPYC).", "r²SCAN levels of a strained layer, without and with spin–orbit coupling, in VASP, 2 runs (32 atoms): 802 to 1,233 s each on 16 vCPUs (AMD EPYC).", "r²SCAN relaxation of the superlattice in VASP (128 atoms): 3,305 s on 60 vCPUs (AMD EPYC)."]}